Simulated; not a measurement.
{"formula": "TlUBr5", "space_group": "C2/c", "property": "effective masses", "method": {"name": "r²SCAN+U without spin–orbit coupling or phonons, as the bare bands' conductivity masses, averaged over each edge's carriers at 300 K", "program": "The DFT code and BoltzTraP2 26.3.1"}, "notes": ["A carrier's mass is the harmonic mean over directions.", "The distance to the next band is the least at one k-point, among the states within 0.1 eV of the edge.", "The moments are held in their order, which a real crystal may have lost at 300 K. Another order, even of nearly the same energy, can halve or double a heavy mass.", "Values are capped at 50 mₑ. A heavier mass is only rough, and the interpolation's noise can make it far too light.", "These masses can depend strongly on the U, and with the same U two codes differed by a quarter in one of our tests. Real carriers in such a crystal may hop as small polarons, which are left out.", "In reality an actinide's 5f bands are much changed by spin–orbit coupling and by correlation, which are left out, so the figures for any edge that is made of them are only a rough guide.", "Coordinates of k are in the reciprocal axes of the conventional cell.", "The remaining notes are on the crystal's structure and ground state.", "The ground state's moments on uranium are the spins alone, without the orbital moments that spin–orbit coupling brings. The real moments on uranium, and their order, may be quite different, or they may vanish.", "In our tests on UO₂, CeO₂ and CeF₃, the gap in r²SCAN+U was about 1 to 3 eV too narrow (against the measured gaps in Chen and Kaltsoyannis, J. Phys. Chem. C 126, 11426, 2022; Lukens et al., Chemical Science, 2023; and Itoh et al., Journal of Luminescence, 2009).", "With spin–orbit coupling a gap in r²SCAN+U is usually too narrow, so it needn't be nearer the real one than the gap without.", "r²SCAN+U can choose the wrong magnetic order, or give one to a crystal that really has none."], "caution": "Some of these results are doubtful; see the notes after them.", "values": {"electron_mass_mₑ": "over 50", "electron_masses_by_direction_mₑ": {"along a": 32, "along b": "over 50", "normal to the ab plane": "over 50"}, "electron_density_of_states_mass_mₑ": 18, "effective_density_of_conduction_states_at_300_K_per_cm3": 1.9e+21, "conduction_bottom_at": "zone-boundary point k = (0.5, 0.5, −0.5)", "distance_to_the_next_conduction_band_of_its_spin_eV": 0.22, "hole_mass_mₑ": 15, "hole_masses_by_direction_mₑ": {"along b": 9.5, "along a": 13, "normal to the ab plane": 49}, "hole_density_of_states_mass_mₑ": 13, "effective_density_of_valence_states_at_300_K_per_cm3": 1.1e+21, "valence_top_at": "Γ", "distance_to_the_next_valence_band_of_its_spin_eV": 0.0}, "structure": {"cell": {"a": 12.552, "b": 8.477, "c": 11.369, "beta": 113.68}, "sites": [["Tl", "4e", 0, 0.475, 0.25], ["U", "4a", 0, 0, 0], ["Br", "4e", 0, 0.0732, 0.25], ["Br", "8f", 0.0929, 0.2976, 1.0104], ["Br", "8f", 0.2162, 0.1257, 0.6238]], "relaxed_in": "r²SCAN+U (U = 1 eV on uranium)", "starting_structure": "a calculated one from the Alexandria database"}, "ground_state": {"method": "r²SCAN+U", "program": "dft", "energy_above_hull_meV_per_atom": 42, "magnetic_order": "antiferromagnetic", "kind_of_order_is_decided_in_this_method": false}, "notes_on_the_results": {"notes": ["The conduction band comes within 0.02 eV of its bottom at the zone-boundary point k = (1, 0, 0) too.", "Electrons, whose edge lies at the zone-boundary point k = (0.5, 0.5, −0.5): 32.2 mₑ along a, 69 along b and 2500 normal to the ab plane, with a harmonic mean of 65. Their band comes within 0.02 eV of that edge at the zone-boundary point k = (1, 0, 0), where the gap counts as direct. Their density-of-states mass, with all bands and valleys, is 17.6 mₑ. At the edge's own wavevector, the next band of its spin lies 0.28 eV higher. Among the states within 0.1 eV of the edge, that vertical distance falls to about 0.22 eV.", "The valence band comes within 0.02 eV of its top at the zone-boundary point k = (1, 0, 0) too.", "The gap of these bands, 1.86 eV, is well under HSE06's, 3.13, so their edges may be other states than the real ones, or have other shapes.", "The remaining notes are on the crystal's structure and ground state.", "The magnetic order is undecided, since the lowest states are too close to rank with confidence.", "The gap depends on the order: in r²SCAN+U and on the same k-points, another state, with a net moment of 2.0 μB per formula unit, has a gap that is 0.15 eV narrower."], "on_the_method": {"known_error": "We have no test on magnets or on bands as narrow as its electrons' and holes', whose masses depend strongly on the functional and the U, and whose real carriers often hop as small polarons."}}, "run_times": {"this_property": ["r²SCAN+U single point with band energies, 5 runs (14 atoms, 75 k-points, spin-polarised): from 55 s (bands at 1 k-point) to 2.7 min (bands at 320 k-points) on 16 vCPUs, summing to 8.4 min.", "BoltzTraP2, band interpolation and Boltzmann transport (14 atoms, 14 bands, 312 irreducible k-points): 3 s on 4 vCPUs (AMD EPYC).", "Together these used 2.3 vCPU-hours."]}}